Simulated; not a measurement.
{"property": "binding energies and charge levels of a defect pair", "host": "wurtzite GaN", "formula": "GaN", "space_group": "P6_3mc", "defect": "As on a site of N next to C on a site of Ga", "symbol": "As_N–C_Ga", "method": "The defects' values and the gaps are calculated by DFT, and not measured. The main ones are the hybrid HSE06's, with r²SCAN's beside them where those were obtained. The program is the DFT code, a plane-wave PAW code, at 420 eV, with one mean-value k-point in each supercell. In every functional the cell is held at r²SCAN's lattice, and the host's sites and the distances between them are r²SCAN's. At each charge r²SCAN relaxed many starts in the small cell (sites, bonds made or broken, spins and random moves), and the best of those in the main cell. HSE06 then relaxed the best few at the charges that might be stable, with further starts where a carrier might settle on one atom. Charged cells have Kumagai and Oba's correction (Phys. Rev. B 89, 195205), by our own code, with the static permittivity. Band edges are the perfect crystal's in the same functional, a hybrid's from a coarse mesh plus r²SCAN's change to a fine one, and they aren't shifted to the measured gap. As a check of the size, r²SCAN's lowest structures were relaxed again in the large cell. There is no spin–orbit coupling, dispersion term or vibrational energy. Each run's spin is collinear and fixed. Open shells with no net spin were tried only on dangling bonds in a covalent crystal, or where some moments had turned over by themselves. Holes on separate anions were mostly tried only with parallel spins, so their net spin is undecided.", "known_error": "Against 60 measured levels of pairs, most of them in Si and none a deep one in an oxide, this method's HSE06 missed by 0.09 eV on average and by at most 0.42, so close levels or spins may be in the wrong order, and 14 of the 60 came out metastable or at or beyond a band's edge. Against 18 measured binding energies HSE06 missed by 0.21 eV on average and by at most 0.74, nearly always binding too strongly. Other functionals' values weren't checked against measurements. Levels in wide-gap oxides and nitrides are probably less sure, since they move with the share of exact exchange. The large cell moved about 95% of r²SCAN's levels and bindings by 0.09 eV or less, though it tends to move a layered host's further. Searching 61 defects again, with three times the random moves, found a lower state in HSE06 for 5 of them, by 0.2 to 0.5 eV, and at 7 of 183 stable charges.", "definitions": "The two parts are nearest neighbours of their kinds of site, and an interstitial lies beside its partner or on an atom beside it. A binding energy is the separate parts' energy less the pair's, so it's positive where they attract. At a fixed charge the parts share it in the cheapest way that their counted states allow, which may leave a hole (h⁺) or an electron (e⁻) to the crystal. At a given Fermi level each has its own stable charge, and electrons come and go at that level. A neutral defect is the lowest of its neutral state and its charged ones with their carriers given to the crystal, at the band's edge or self-trapped. Each charge has the lowest sites, shape and spin that were found for it, so a level may join states on unlike sites. Levels are thermodynamic. Stable charges, structures and unlabelled values are HSE06's. A level at or just beyond an edge is of a localised state, and may lie inside the real gap, above all where HSE06's is too narrow. Another functional's values are for the same charges, from its own valence band, and may lie outside its own gap. They're left out where no such state was obtained in it, or its lowest isn't counted. A state isn't counted if a carrier has over 30% of its weight spread on the far half of the atoms, so shallow, hydrogen-like levels are missing, and such a donor or acceptor shows as charged across the gap. Nor is one in which the host breaks down at an extreme charge, by joining its anions with more holes than the parts bring or by further atoms leaving their sites, though most that have a milder charge's shape do count, as do most pairs with v_O at +2. Such states weren't searched in full. A state's energy is its cell's less the perfect cell's, with its electrons exchanged at the valence band's top and no reservoir for its atoms. Its nearest atoms are in Å from its middle. An atom's moment is the spin in its share of the cell, which can be a neighbour's dangling bond's. A small v is a vacancy.", "notes_with_values_in_HSE06_unless_they_name_another_method": ["Some of these results are doubtful; see the notes after them."], "band_gap_eV": {"HSE06": 3.2, "r2SCAN": 2.35}, "binding_energies": {"at_fixed_charge": [{"reaction": "As_N(+1) + C_Ga(+2) + 2 h⁺ → As_N–C_Ga(+5)", "binding_eV": {"HSE06": 2.16}}, {"reaction": "As_N(+1) + C_Ga(+2) → As_N–C_Ga(+3)", "binding_eV": {"HSE06": 1.79, "r2SCAN": 1.45, "r2SCAN_in_the_large_cell": 1.43}}, {"reaction": "As_N(0) + C_Ga(+1) → As_N–C_Ga(+1)", "binding_eV": {"HSE06": 1.7, "r2SCAN": 1.66, "r2SCAN_in_the_large_cell": 1.61}}], "by_fermi_level_in_HSE06": [{"fermi_level": "the valence band's top", "reaction": "As_N(+1) + C_Ga(+2) → As_N–C_Ga(+5) + 2 e⁻", "binding_eV": {"HSE06": 2.16}}, {"fermi_level": "mid-gap", "reaction": "As_N(0) + C_Ga(+1) → As_N–C_Ga(+1)", "binding_eV": {"HSE06": 1.7}}, {"fermi_level": "the conduction band's bottom", "reaction": "As_N(0) + C_Ga(+1) → As_N–C_Ga(+1)", "binding_eV": {"HSE06": 1.7}}], "between_neutral_defects_in_HSE06": {"binding_eV": {"HSE06": 1.7}, "with_their_carriers_in_the_crystal": ["As_N–C_Ga(+1)", "C_Ga(+1)"]}, "further_apart_in_r2SCAN": {"charge": 1, "about": "Some pairings beyond nearest neighbours, on the nearest pair's kinds of site, each relaxed once at its spin, with no search. A negative energy means that it's bound more strongly.", "pairings": [{"sites_apart_Å": 3.23, "energy_above_the_nearest_pair_eV": {"r2SCAN": 2.43}}, {"sites_apart_Å": 3.73, "energy_above_the_nearest_pair_eV": {"r2SCAN": 1.93}}, {"sites_apart_Å": 3.74, "energy_above_the_nearest_pair_eV": {"r2SCAN": 1.78}}, {"sites_apart_Å": 3.74, "energy_above_the_nearest_pair_eV": {"r2SCAN": 1.81}}, {"sites_apart_Å": 4.54, "energy_above_the_nearest_pair_eV": {"r2SCAN": 1.44}}, {"sites_apart_Å": 4.54, "energy_above_the_nearest_pair_eV": {"r2SCAN": 1.46}}]}}, "stable_charges_in_HSE06": [5, 3, 1], "charge_transition_levels": [{"transition": "(+5/+3)", "above_valence_band_eV": {"HSE06": 0.18, "r2SCAN": -0.43, "r2SCAN_in_the_large_cell": -0.4}, "below_conduction_band_in_HSE06_eV": 3.01}, {"transition": "(+3/+1)", "above_valence_band_eV": {"HSE06": 0.33, "r2SCAN": -0.21, "r2SCAN_in_the_large_cell": -0.2}, "below_conduction_band_in_HSE06_eV": 2.87}], "levels_of_metastable_charges_between": [{"transition": "(+5/+4)", "above_valence_band_eV": {"HSE06": 0.64, "r2SCAN": -0.11}, "below_conduction_band_in_HSE06_eV": 2.56}, {"transition": "(+3/+2)", "above_valence_band_eV": {"HSE06": 0.62, "r2SCAN": -0.11}, "below_conduction_band_in_HSE06_eV": 2.57}, {"transition": "(+2/+1)", "above_valence_band_eV": {"HSE06": 0.03, "r2SCAN": -0.32}, "below_conduction_band_in_HSE06_eV": 3.16}], "parts_alone": {"As_N": {"stable_charges_in_HSE06": [1, 0], "charge_transition_levels": [{"transition": "(+1/0)", "above_valence_band_eV": {"HSE06": 0.4, "r2SCAN": 0.06, "r2SCAN_in_the_large_cell": 0.05}, "below_conduction_band_in_HSE06_eV": 2.79}]}, "C_Ga": {"stable_charges_in_HSE06": [2, 1], "charge_transition_levels": [{"transition": "(+2/+1)", "above_valence_band_eV": {"HSE06": 0.16, "r2SCAN": -0.27, "r2SCAN_in_the_large_cell": -0.27}, "below_conduction_band_in_HSE06_eV": 3.04}]}}, "states": [{"method": "HSE06", "charge": 5, "stable_for_fermi_levels_eV": [0.0, 0.18], "net_spin_μB": 0, "structure": "One As lies between the sites, with 2 N at 1.84 to 1.88 Å, 1 C at 1.89 Å and 2 Ga at 2.71 Å. One C lies 0.80 Å from a 4-fold site of Ga, with 2 N at 1.32 to 1.36 Å and 1 As at 1.89 Å. A 4-fold site of N is empty, 1.41 Å from the As and 2.39 Å from the C. Those two atoms are 1.89 Å apart. Of the host's other atoms, these have drawn apart: Ga–N from 1.95 to 2.59 Å and Ga–N from 1.95 to 3.11 Å.", "energy_eV": {"HSE06": -937.552}, "of_which_Kumagai_Oba_correction_eV": 3.905, "nearest_atoms": ["As 0.45 -0.46 -0.44", "C 0.50 1.04 0.71", "N 0.49 0.73 1.99", "N 0.63 2.21 0.03", "N 2.26 -0.78 -0.32", "N 0.56 0.23 -2.18", "Ga -0.88 -2.66 0.41", "Ga -2.88 0.53 0.48", "Ga -1.00 -0.62 -2.91", "Ga 0.64 2.39 3.02", "Ga -1.05 3.23 0.48", "Ga 2.40 -0.70 -2.31"]}, {"method": "HSE06", "charge": 4, "stable_for_fermi_levels_eV": null, "net_spin_μB": 1, "structure": "One As lies between the sites, with 1 N at 1.85 Å, 1 C at 1.89 Å and 2 Ga at 2.57 to 2.66 Å. One C lies 0.77 Å from a 4-fold site of Ga, with 2 N at 1.32 to 1.36 Å and 1 As at 1.89 Å. A 4-fold site of N is empty, 1.26 Å from the As and 2.35 Å from the C. Those two atoms are 1.89 Å apart. Its largest moments, in μB, are 0.48 on As.", "energy_eV": {"HSE06": -936.916}, "of_which_Kumagai_Oba_correction_eV": 2.663}, {"method": "HSE06", "charge": 3, "stable_for_fermi_levels_eV": [0.18, 0.33], "net_spin_μB": 0, "structure": "One As lies between the sites, with 1 C at 1.89 Å, 1 N at 1.93 Å and 2 Ga at 2.41 to 2.45 Å. One C lies 0.77 Å from a 4-fold site of Ga, with 2 N at 1.33 to 1.36 Å and 1 As at 1.89 Å. A 4-fold site of N is empty, 1.10 Å from the As and 2.34 Å from the C. Those two atoms are 1.89 Å apart.", "energy_eV": {"HSE06": -937.182}, "of_which_Kumagai_Oba_correction_eV": 1.533, "nearest_atoms": ["As 0.26 -0.52 -0.34", "C 0.57 1.03 0.70", "N 0.67 0.77 2.01", "N 0.76 2.15 -0.04", "N 2.18 -0.67 -0.50", "Ga -0.75 -0.47 -2.57", "Ga -0.75 -2.58 0.41", "Ga -2.74 0.60 0.39", "Ga 0.77 2.48 2.95", "Ga -0.91 3.25 0.36"]}, {"method": "HSE06", "charge": 2, "stable_for_fermi_levels_eV": null, "net_spin_μB": 1, "structure": "One As lies 0.30 Å from a 4-fold site of N, with 1 C at 1.95 Å, 3 Ga at 2.34 to 2.41 Å and 3 N at 2.73 to 2.80 Å. One C lies on a 4-fold site of Ga, with 3 N at 1.53 to 1.55 Å and 1 As at 1.95 Å. Those two atoms are 1.95 Å apart. Its largest moments, in μB, are 0.42 on As.", "energy_eV": {"HSE06": -936.558}, "of_which_Kumagai_Oba_correction_eV": 0.703}, {"method": "HSE06", "charge": 1, "stable_for_fermi_levels_eV": [0.33, 3.2], "net_spin_μB": 0, "structure": "One As lies on a 4-fold site of N, with 1 C at 1.95 Å, 3 Ga at 2.32 Å and 3 N at 2.77 to 2.79 Å. One C lies on a 4-fold site of Ga, with 3 N at 1.54 to 1.56 Å and 1 As at 1.95 Å. Those two atoms are 1.95 Å apart.", "energy_eV": {"HSE06": -936.524}, "of_which_Kumagai_Oba_correction_eV": 0.198, "nearest_atoms": ["As 0.79 0.46 -0.33", "C -0.79 -0.46 0.33", "N -1.98 0.34 -0.23", "N -0.69 -1.89 -0.23", "N -0.67 -0.39 1.89", "Ga 2.80 -0.47 0.35", "Ga 0.99 2.66 0.35", "Ga 1.01 0.58 -2.64"], "next_state_found": {"method": "HSE06", "higher_by_eV": {"HSE06": 0.11}, "net_spin_μB": 0, "structure": "One As lies on a 4-fold site of N, with 1 C at 1.96 Å, 3 Ga at 2.30 Å and 3 N at 2.78 to 2.79 Å. One C lies on a 4-fold site of Ga, with 3 N at 1.54 Å and 1 As at 1.96 Å. Those two atoms are 1.96 Å apart."}}, {"method": "HSE06", "charge": 0, "stable_for_fermi_levels_eV": null, "net_spin_μB": 1, "structure": "One C lies 0.52 Å from a 4-fold site of Ga, with 2 N at 1.46 Å and 1 As at 1.88 Å. One As lies 0.34 Å from a 4-fold site of N, with 1 C at 1.88 Å, 3 Ga at 2.32 Å and 2 N at 2.78 Å. Those two atoms are 1.88 Å apart. Its largest moments, in μB, are 0.64 on C.", "energy_eV": {"HSE06": -933.169}, "of_which_Kumagai_Oba_correction_eV": 0}, {"method": "HSE06", "charge": -1, "stable_for_fermi_levels_eV": null, "net_spin_μB": 0, "structure": "One C lies 0.84 Å from a 4-fold site of N, with 1 N at 1.26 Å, 1 As at 2.01 Å and 1 Ga at 2.01 Å. One As lies 0.52 Å from a 4-fold site of N, with 1 C at 2.01 Å, 3 Ga at 2.33 to 2.38 Å and 3 N at 2.86 to 2.96 Å. A 4-fold site of Ga is empty, 1.38 Å from the C and 1.43 Å from the As. Those two atoms are 2.01 Å apart. Of the host's other atoms, these have drawn apart: Ga–N from 1.95 to 2.77 Å.", "energy_eV": {"HSE06": -929.596}, "of_which_Kumagai_Oba_correction_eV": 0.137}], "search": {"charges_tried": [-1, 0, 1, 2, 3, 4, 5, 6, 7], "r2SCAN_relaxations_in_the_small_cell": 562, "r2SCAN_relaxations_in_the_main_cell": 65, "HSE06_relaxations": 24}, "host_crystal": {"lattice": "relaxed in r²SCAN", "primitive_cell_Å": ["3.1830 0.0000 0.0000", "-1.5915 2.7566 0.0000", "0.0000 0.0000 5.1833"], "atoms_Å": ["Ga 0.0000 1.8377 0.0001", "Ga 1.5915 0.9189 2.5917", "N 0.0000 1.8377 1.9530", "N 1.5915 0.9189 4.5447"], "static_permittivity_in_r2SCAN_xx_yy_zz": [9.6, 9.6, 10.6], "supercells": {"small": {"atoms": 72, "nearest_image_Å": 9.9}, "main": {"atoms": 156, "nearest_image_Å": 12.6, "matrix": [[3, -1, 1], [-2, -3, 2], [1, -2, -2]], "k_point": [0.23, 0.27, 0.25]}, "large": {"atoms": 312, "nearest_image_Å": 16.4}}}, "notes_on_the_results": {"notes_with_values_in_HSE06_unless_they_name_another_method": ["As_N–C_Ga(+5) has a charge correction of 3.9 eV, so its energy is less sure.", "As_N–C_Ga(+5) fits a point charge poorly, so its correction may be off by 0.3 eV, by a rough estimate.", "As_N–C_Ga(+1) is metastable: in r²SCAN the same atoms are 2.50 eV lower as another defect, which isn't counted and wasn't itself searched. There: One As lies on a 4-fold site of Ga, with 1 C at 1.84 Å and 3 N at 1.86 to 1.87 Å. One C lies on a 4-fold site of N, with 1 As at 1.84 Å and 3 Ga at 1.99 Å. Those two atoms are 1.84 Å apart.", "In r²SCAN, at some Fermi levels, the atoms of As_N–C_Ga are lower as another defect of charge +1, which isn't counted. There: One As lies on a 4-fold site of Ga, with 1 C at 1.84 Å and 3 N at 1.86 to 1.87 Å. One C lies on a 4-fold site of N, with 1 As at 1.84 Å and 3 Ga at 1.99 Å. Those two atoms are 1.84 Å apart."]}, "run_times": ["search of many r²SCAN relaxations, four at a time, in the small cell, 12 runs (72 atoms): 807 to 2,187 s each on 16 vCPUs (AMD EPYC, Intel Xeon).", "r²SCAN relaxation, in the main cell, 72 runs: 49 to 422 s each on 8 vCPUs (AMD EPYC).", "HSE06 band edges, in the primitive cell (4 atoms): 11 s on 32 vCPUs (AMD EPYC).", "r²SCAN band edges, in the primitive cell, 2 runs (4 atoms): 6 to 9 s each on 32 vCPUs (AMD EPYC).", "HSE06 relaxation, in the main cell, 25 runs: 6 to 34 s each on one H100.", "r²SCAN relaxation, in the large cell: 58 s on 32 vCPUs (AMD EPYC).", "r²SCAN relaxation, in the large cell, 4 runs: 6 to 9 s each on one H100."]}